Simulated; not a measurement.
{"material": "amorphous NdScO₃ on Si", "family": "amorphous insulators on silicon, germanium and other cubic channels", "design": {"channel": "Si", "host": "Nd", "guest": "Sc", "share": 0.5, "nitrogen": 0}, "what": "one cell of amorphous NdScO₃", "formula": "Nd20Sc20O60", "method": "Quenched from the melt with the learned potential PET-MAD, which also gave the vibrations, and relaxed with its cell in r²SCAN (our DFT code). The gap with vibrations is from one snapshot, so its difference from the gap at rest is noisy. A gap is at Γ. It passes over one filled level for every 20 anions, and up to as many empty ones that are spread over fewer than ten atoms. The optical permittivity is from r²SCAN in VASP.", "check_against_measurements": {"summary": "This method failed its check, against internal photoemission from one group on 12 channels and photoemission from seven groups on silicon. Between channels, a change in the insulator's conduction edge over the channel's valence edge was 0.68 eV off (root mean square), where 0.5 was allowed and predicting no change gives 0.70. A change of insulator was 0.69 eV off for electrons, against 0.64, and 0.87 for holes, against 0.92. Without silica, both were about twice as far off as predicting no change. Against internal photoemission, the conduction edges of insulators other than silica lay 0.5 eV too low on silicon, on average, and 0.5 eV too high on germanium. Barriers for holes were 0.7 eV too high on average, and Al₂O₃'s and HfO₂'s on silicon 0.9 to 2.3 eV too high. Nine of the alloy channels weren't compared, SiGe among them. The channel's gap, which the barrier for electrons subtracts, is unchecked, as are the density, the permittivity and the bonds.", "properties": {}}, "known_limit": "Where our DFT code holds a lanthanide's 4f shell in the core, it uses pslibrary's PAW files with an added f projector. That projector was set by agreement with VASP, so a repeat in VASP isn't wholly independent.", "caveats": ["The learned potential treated Nd as La. DFT has Nd with its 4f shell in the core, so the edges leave out any 4f levels.", "By our own rule, a cell is partly crystallised if its cations' strongest Bragg peak is over half a perfect crystal's. Glassy ones have 0.15 to 0.4 of it, and some lie between.", "The hybrid's gaps of these glasses can miss those of real films by about 2 eV either way. Silica's is 9.9 eV against a measured 8.9 (Afanas'ev and Stesmans, 2000)."], "quench_ps": 13.8, "partly_crystallised": false, "density_g_cm3": 5.271, "optical_permittivity_zz": 4.052, "gap_ev": {"r2scan": 4.177, "hse06": 5.182, "dielectric_dependent_pbe0": 5.895, "dielectric_dependent_pbe0_with_vibrations": 5.55}, "cations": {"Nd": {"anions_around": 6.4, "median_bond_angstrom": 2.416}, "Sc": {"anions_around": 5.6, "median_bond_angstrom": 2.104}}, "largest_force_left_ev_angstrom": 0.051, "structure_from_learned_potential": {"lattice_angstrom": [[11.539, 0.0, 0.0], [0.0, 11.539, 0.0], [0.0, 0.0, 11.539]], "sites_fractional": [["Nd", 0.8933, 0.7156, 0.4328], ["Nd", 0.143, 0.6396, 0.9488], ["Nd", 0.4359, 0.9511, 0.7655], ["Sc", 0.6349, 0.8688, 0.0116], ["Sc", 0.1126, 0.9092, 0.9165], ["O", 0.5171, 0.1311, 0.8243], ["O", 0.998, 0.5454, 0.8177], ["Nd", 0.5547, 0.2822, 0.494], ["O", 0.6017, 0.3325, 0.7009], ["O", 0.4884, 0.7306, 0.3689], ["O", 0.3056, 0.3655, 0.1562], ["O", 0.7389, 0.7253, 0.9929], ["O", 0.6624, 0.4553, 0.4803], ["Nd", 0.2329, 0.2273, 0.4636], ["O", 0.3378, 0.247, 0.9202], ["O", 0.2354, 0.9679, 0.7981], ["O", 0.7624, 0.67, 0.2658], ["O", 0.7517, 0.5152, 0.8779], ["Sc", 0.0283, 0.6419, 0.673], ["O", 0.5538, 0.7526, 0.1308], ["Sc", 0.4393, 0.8701, 0.4543], ["O", 0.0807, 0.7574, 0.534], ["Nd", 0.1207, 0.4777, 0.2087], ["O", 0.9043, 0.5521, 0.5755], ["Sc", 0.3541, 0.4251, 0.9937], ["O", 0.1736, 0.0129, 0.5527], ["Sc", 0.8564, 0.6537, 0.887], ["Nd", 0.9178, 0.398, 0.9711], ["O", 0.7516, 0.9472, 0.6635], ["O", 0.3964, 0.5331, 0.5311], ["O", 0.7111, 0.8077, 0.4646], ["O", 0.9806, 0.8351, 0.2972], ["O", 0.3895, 0.5976, 0.0139], ["Sc", 0.4473, 0.113, 0.9945], ["O", 0.3301, 0.7922, 0.5734], ["Sc", 0.6391, 0.7915, 0.2855], ["Sc", 0.6579, 0.7924, 0.6518], ["Sc", 0.8663, 0.9021, 0.7873], ["O", 0.4805, 0.943, 0.9673], ["O", 0.9682, 0.7976, 0.924], ["Nd", 0.0748, 0.1126, 0.7208], ["O", 0.5932, 0.6324, 0.6141], ["O", 0.1869, 0.7056, 0.7606], ["O", 0.3229, 0.0847, 0.113], ["O", 0.3341, 0.9272, 0.3217], ["Nd", 0.3551, 0.7574, 0.1485], ["Nd", 0.7066, 0.1492, 0.7512], ["Sc", 0.8703, 0.0962, 0.9735], ["O", 0.3709, 0.4505, 0.8053], ["O", 0.0616, 0.2637, 0.8675], ["Nd", 0.9374, 0.1829, 0.2947], ["O", 0.8958, 0.3297, 0.4134], ["O", 0.5273, 0.4951, 0.285], ["Nd", 0.4105, 0.6328, 0.717], ["O", 0.7607, 0.9672, 0.9272], ["O", 0.1962, 0.8145, 0.0325], ["O", 0.4114, 0.2157, 0.3448], ["O", 0.7588, 0.4248, 0.108], ["O", 0.2269, 0.6483, 0.2569], ["Sc", 0.6934, 0.9886, 0.4945], ["Sc", 0.0142, 0.4306, 0.4897], ["Sc", 0.6916, 0.0579, 0.2378], ["O", 0.809, 0.1417, 0.1359], ["O", 0.0883, 0.2838, 0.6013], ["O", 0.0148, 0.3118, 0.1389], ["O", 0.3716, 0.2492, 0.6207], ["Nd", 0.2348, 0.6176, 0.454], ["Sc", 0.4434, 0.2881, 0.7695], ["Nd", 0.8983, 0.7786, 0.1285], ["Sc", 0.4679, 0.3477, 0.2245], ["O", 0.7223, 0.9018, 0.1671], ["O", 0.1771, 0.4446, 0.9762], ["O", 0.6485, 0.2789, 0.2709], ["O", 0.8953, 0.0865, 0.7922], ["O", 0.9669, 0.5924, 0.0547], ["O", 0.8189, 0.7272, 0.7303], ["O", 0.1672, 0.4085, 0.3945], ["O", 0.5261, 0.3666, 0.0535], ["O", 0.5389, 0.7807, 0.7849], ["Nd", 0.1366, 0.9307, 0.3706], ["Nd", 0.731, 0.4968, 0.6719], ["Nd", 0.1722, 0.2093, 0.0477], ["Sc", 0.4207, 0.0674, 0.2534], ["O", 0.5545, 0.122, 0.1309], ["O", 0.0404, 0.0438, 0.9965], ["O", 0.538, 0.9251, 0.5853], ["O", 0.9792, 0.5468, 0.3497], ["O", 0.7751, 0.2433, 0.9348], ["O", 0.6708, 0.149, 0.5548], ["Nd", 0.6142, 0.5676, 0.0462], ["Nd", 0.1666, 0.3964, 0.7613], ["O", 0.0297, 0.907, 0.7343], ["Nd", 0.7727, 0.4539, 0.3081], ["Sc", 0.1789, 0.8584, 0.6518], ["Sc", 0.5352, 0.5758, 0.4447], ["Sc", 0.6798, 0.2707, 0.0901], ["O", 0.1317, 0.5239, 0.6051], ["O", 0.5645, 0.9761, 0.3437], ["O", 0.1243, 0.1202, 0.3209], ["O", 0.8018, 0.0476, 0.3698]]}, "structure_after_r2scan": {"lattice_angstrom": [[11.241, 0.066, 0.046], [0.066, 11.687, 0.12], [0.046, 0.12, 11.378]], "sites_fractional": [["Nd", 0.8942, 0.7106, 0.4345], ["Nd", 0.1484, 0.6381, 0.9537], ["Nd", 0.4455, 0.9543, 0.7679], ["Sc", 0.6406, 0.8668, 0.0131], ["Sc", 0.1204, 0.9043, 0.9173], ["O", 0.518, 0.1346, 0.819], ["O", 0.0021, 0.5448, 0.8251], ["Nd", 0.5572, 0.2845, 0.4884], ["O", 0.6081, 0.3328, 0.696], ["O", 0.4844, 0.7316, 0.3629], ["O", 0.3024, 0.3595, 0.156], ["O", 0.7402, 0.7214, 0.9964], ["O", 0.659, 0.4567, 0.4759], ["Nd", 0.2304, 0.2253, 0.4665], ["O", 0.3321, 0.2507, 0.9129], ["O", 0.246, 0.9642, 0.794], ["O", 0.7627, 0.6636, 0.2709], ["O", 0.7491, 0.5187, 0.8756], ["Sc", 0.0271, 0.6412, 0.6766], ["O", 0.5547, 0.7547, 0.1315], ["Sc", 0.4308, 0.8668, 0.4492], ["O", 0.0729, 0.7585, 0.5378], ["Nd", 0.1218, 0.4706, 0.2102], ["O", 0.8998, 0.5494, 0.5823], ["Sc", 0.3547, 0.426, 0.9911], ["O", 0.1748, 0.0152, 0.5529], ["Sc", 0.8536, 0.6547, 0.8838], ["Nd", 0.9205, 0.4039, 0.9727], ["O", 0.7372, 0.9496, 0.672], ["O", 0.3909, 0.5345, 0.5242], ["O", 0.7141, 0.8088, 0.4658], ["O", 0.9861, 0.8258, 0.2976], ["O", 0.3853, 0.5951, 0.0163], ["Sc", 0.4491, 0.1173, 0.9923], ["O", 0.3207, 0.7797, 0.5614], ["Sc", 0.6414, 0.7915, 0.2867], ["Sc", 0.6547, 0.7898, 0.651], ["Sc", 0.8648, 0.9075, 0.7885], ["O", 0.4888, 0.9503, 0.968], ["O", 0.9743, 0.7895, 0.9295], ["Nd", 0.0858, 0.1128, 0.7339], ["O", 0.5895, 0.6338, 0.6083], ["O", 0.1903, 0.7072, 0.764], ["O", 0.3208, 0.0894, 0.1107], ["O", 0.3234, 0.924, 0.3137], ["Nd", 0.3539, 0.7524, 0.1572], ["Nd", 0.7079, 0.1545, 0.747], ["Sc", 0.8793, 0.1049, 0.9673], ["O", 0.3676, 0.4546, 0.7999], ["O", 0.0524, 0.2646, 0.8748], ["Nd", 0.9311, 0.1901, 0.2971], ["O", 0.8936, 0.3299, 0.4205], ["O", 0.5323, 0.5025, 0.2677], ["Nd", 0.3991, 0.6361, 0.7082], ["O", 0.7702, 0.9708, 0.9323], ["O", 0.201, 0.8081, 0.0372], ["O", 0.411, 0.2149, 0.3479], ["O", 0.76, 0.4276, 0.1095], ["O", 0.2297, 0.6336, 0.2532], ["Sc", 0.6886, 0.9883, 0.4954], ["Sc", 0.0133, 0.4274, 0.4963], ["Sc", 0.6975, 0.0502, 0.2322], ["O", 0.8137, 0.143, 0.1342], ["O", 0.092, 0.2806, 0.6133], ["O", 0.0098, 0.3126, 0.1427], ["O", 0.3753, 0.2532, 0.6127], ["Nd", 0.2238, 0.6166, 0.4511], ["Sc", 0.4441, 0.2925, 0.7624], ["Nd", 0.904, 0.7625, 0.131], ["Sc", 0.4689, 0.35, 0.2242], ["O", 0.7318, 0.8961, 0.168], ["O", 0.1729, 0.4419, 0.9792], ["O", 0.6487, 0.2859, 0.2758], ["O", 0.8967, 0.0891, 0.7833], ["O", 0.9771, 0.5844, 0.0692], ["O", 0.8233, 0.733, 0.7275], ["O", 0.1685, 0.4032, 0.3994], ["O", 0.5259, 0.368, 0.0509], ["O", 0.5295, 0.7755, 0.7828], ["Nd", 0.1278, 0.9395, 0.3712], ["Nd", 0.7217, 0.4976, 0.6715], ["Nd", 0.1702, 0.2156, 0.0491], ["Sc", 0.4178, 0.07, 0.2531], ["O", 0.556, 0.1285, 0.1331], ["O", 0.054, 0.0482, 0.9818], ["O", 0.529, 0.9207, 0.5803], ["O", 0.9824, 0.5452, 0.3559], ["O", 0.7767, 0.249, 0.9309], ["O", 0.6663, 0.1454, 0.552], ["Nd", 0.6095, 0.569, 0.0576], ["Nd", 0.164, 0.3969, 0.7667], ["O", 0.0342, 0.911, 0.7419], ["Nd", 0.7758, 0.4561, 0.3083], ["Sc", 0.1783, 0.8598, 0.6502], ["Sc", 0.5322, 0.5767, 0.4377], ["Sc", 0.684, 0.2748, 0.0893], ["O", 0.132, 0.5235, 0.6098], ["O", 0.5628, 0.9724, 0.3391], ["O", 0.1187, 0.1245, 0.32], ["O", 0.8053, 0.0456, 0.3689]]}, "run_times": ["r²SCAN and HSE06 on the channel's crystal in our DFT code (8 atoms): 26 s on 16 vCPUs (Intel Xeon).", "melt, quench and vibrations of the glass with PET-MAD, 6 runs (100 atoms): 2,525 to 7,124 s each on 4 vCPUs (AMD EPYC).", "r²SCAN relaxation of the glass in our DFT code, 6 runs (100 atoms): 123 to 867 s each on 16 vCPUs (AMD EPYC, Intel Xeon).", "levels of the glass in our DFT code, once with HSE06 and twice with dielectric-dependent PBE0, 6 runs (100 atoms): 252 to 1,923 s each on 16 vCPUs (AMD EPYC).", "melt and quench of the insulator on the channel with PET-MAD, 10 runs (214 atoms): 1,047 to 3,923 s each on 16 vCPUs (AMD EPYC).", "r²SCAN relaxation of the stack in our DFT code, 10 runs (214 atoms): 173 to 305 s each on 16 vCPUs (AMD EPYC, Intel Xeon)."]}